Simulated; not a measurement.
{"formula": "GdScH2Cl4", "space_group": "P-6m2", "property": "magnetic ground state among collinear orders", "method": {"name": "r²SCAN+rVV10", "program": "dft", "known_error": "On compounds whose moments are Gd's in our tests, it told rightly whether a magnet has a net moment or is an antiferromagnet in 74 of 88, and gave a net moment to 14 of the 68 antiferromagnets. Its competing phases and elements may have used any of our builds. Put on one zero, their energies agreed within 0.13 meV per atom in nine of ten, but about one magnetic run in fifty ended in another state."}, "notes": ["The moments are spins alone, and a site's is that within a sphere whose radius is about 0.4 of its atom's shortest bond.", "The gap of a halide in r²SCAN+rVV10 is typically 25 to 35% too narrow, by our tests.", "The nearest spins form triangles, whose three spins can't all be opposed. So a non-collinear order, which this search leaves out, may be lower."], "caution": "Some of these results are doubtful; see the notes after them.", "values": {"magnetic_order": "antiferromagnetic", "kind_of_order_is_decided_in_this_method": true, "net_moment_μB_per_formula_unit": 0.0, "site_moments_μB": {"Gd": [6.78, -6.78]}, "list_of_orders": [{"order": "spins opposed in 2/3 of the Gd–Gd pairs at 3.63 Å, 2/3 at 6.29 Å and all at 12.92 Å", "energy_meV_per_magnetic_atom": -3.9}, {"order": "the ground state's order (spins opposed in 2/3 of the Gd–Gd pairs at 3.63 Å, 2/3 at 6.29 Å and none at 12.92 Å)", "energy_meV_per_magnetic_atom": -3.9}, {"order": "spins opposed in 2/3 of the Gd–Gd pairs at 3.63 Å, 1/3 at 6.29 Å and none at 12.92 Å", "energy_meV_per_magnetic_atom": -3.9}, {"order": "spins opposed in 1/3 of the Gd–Gd pairs at 3.63 Å, 2/3 at 6.29 Å and none at 12.92 Å", "energy_meV_per_magnetic_atom": -1.9}, {"order": "parallel spins", "energy_meV_per_magnetic_atom": 0}]}, "structure": {"cell": {"a": 3.631, "c": 12.915}, "sites": [["Gd", "1a", 0, 0, 0], ["Sc", "1b", 0, 0, 0.5], ["H", "1c", "1/3", "2/3", 0], ["H", "1f", "2/3", "1/3", 0.5], ["Cl", "2h", "1/3", "2/3", 0.372], ["Cl", "2i", "2/3", "1/3", 0.1402]], "relaxed_in": "r²SCAN+rVV10", "starting_structure": "a calculated one from the Open Quantum Materials Database"}, "ground_state": {"method": "r²SCAN+rVV10", "program": "dft", "energy_above_hull_meV_per_atom": 33}, "notes_on_the_results": {"notes": ["By their coarse meshes of k-points, the list's energies can be several meV off.", "Spins are opposed in 2/3 of the Gd–Gd pairs at 3.63 Å. The spins form alternating (100) layers, 3.1 Å apart.", "This is the lowest state found from six collinear starts. The list's distances and energies, per Gd, are from rougher runs with fewer k-points, on the structure relaxed from parallel spins. With the full k-points, and relaxed only where that promised a gain, this state lies 3.9 meV per Gd below parallel spins. Relaxing this order promised next to no gain, so its structure is the one to which the parallel start relaxed. The list leaves out further states, from 0.0 up."]}}